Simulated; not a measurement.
{"material": "amorphous Sn₄₁Zn₃₄Ga₂₅ oxide", "family": "amorphous oxide semiconductors", "design": {"base": "Sn", "second": "Zn", "second_percent": 34, "third": "Ga", "third_percent": 25, "fourth": null, "fourth_percent": 0}, "nominal_atomic_percent": {"Ga": 9.86, "O": 60.55, "Sn": 16.17, "Zn": 13.41}, "method": "The learned potential PET-MAD-S 1.6 cooled 6 melts of about 100 atoms (starting temperature 3300 to 3800 K) at 73 to 220 K/ps, with its pressure corrected to DFT's, to 45% of their starting temperature, and then to 300 K in a few ps. r²SCAN+rVV10 then relaxed each glass's atoms and volume at 0 K. Springs kept the hot anions from pairing. So fast a quench leaves more disorder than a real glass has, and the composition may really crystallise or unmix. VASP then calculated the cells in r²SCAN+rVV10 at one k-point, without spin. A cell counts as relaxed if no force is over 0.15 eV/Å. A learned potential proposes how the ions follow a strain or a field, and directions in which it slides are pinned. That can leave one cell's modulus a fifth too high. The moduli are Voigt's averages, an upper bound. Neighbours are counted within 1.32 times the cation's usual distance to its three nearest anions, and their means are over the cations. The mean bond length averages each kind of bond's median. The formation energy is from the elements' crystals and molecules, whose runs had their own cutoff and k-meshes, with no correction. The electrons' responses are plain r²SCAN's. ε∞ is from our DFT code, by perturbation theory on a 3×3×3 mesh, with the cells as VASP had relaxed them. The ions' part of κ is VASP's, with Born charges from a finite field at one k-point. The spectrum is VASP's, of independent electrons on a 3×3×3 mesh, with the empty bands raised by HSE06's shift. Tauc's line is fitted where α is 30,000 to 200,000 per cm, and no gap is given where it ends well below the cells' lowest transitions. The index is at 633 nm, from our DFT code's ε∞, with that spectrum's dispersion.", "check_against_measurements": {"summary": "Against measurements on dense films and bulk glasses of oxides and oxynitrides, this method's mean error, and its root-mean-square error in a change, were: density 1% low and 5% (45 cases); Young's modulus 18% low and 21% (29 cases); index 1% high and 3% (34 cases); dielectric constant κ 3% low and 37% (76 cases); Tauc gap 13% low and 23% (31 cases, and 1 with no value). Over amorphous materials of all sorts, they were 1% high and 2% for 50 bond lengths, and 1% high and 13% for 53 coordination numbers. No formation energy or thermal conductivity was compared. Those cases had ε∞ from VASP's finite field at one k-point, so the index and κ with our DFT code's ε∞ haven't been compared with measurements.", "properties": {"density": {"bar": "met", "least_change_taken_as_resolved": "12%"}, "Young's modulus": {"bar": "missed, with an error in a change of 21% (23% among films), against a bar of 11% and 64% for predicting no change", "least_change_taken_as_resolved": "26%"}, "refractive index": {"bar": "missed, with an error in a change of 4.1% among films, against a bar of 3.5% and 19% for predicting no change", "least_change_taken_as_resolved": "7%"}, "dielectric constant κ": {"bar": "missed, with an error in a change of 37% (45% among films), against a bar of 15% and 90% for predicting no change", "least_change_taken_as_resolved": "57%"}, "mean bond length": {"bar": "missed, with an error in a change of 2.7% among films, against a bar of 2% and 22% for predicting no change", "least_change_taken_as_resolved": "4%"}, "mean coordination number": {"bar": "missed, with an error in a change of 13% (15% among films), against a bar of 10% and 69% for predicting no change", "least_change_taken_as_resolved": "17%"}}}, "density_g_per_cm3": {"mean": 6.079, "standard_error": 0.018, "cells": 6}, "youngs_modulus_gpa": {"mean": 116.614, "standard_error": 2.943, "cells": 6}, "refractive_index": {"mean": 2.085, "standard_error": 0.01, "cells": 4}, "static_dielectric_constant": {"mean": 15.012, "standard_error": 1.015, "cells": 4}, "mean_coordination": {"mean": 5.092, "standard_error": 0.028, "cells": 6}, "mean_bond_length_angstrom": {"mean": 2.008, "standard_error": 0.002, "cells": 6}, "formation_energy_ev_per_atom": {"mean": -1.769, "standard_error": 0.003, "cells": 6}, "reuss_lower_bound_on_youngs_modulus_gpa": 110.838, "neighbours": {"Ga": {"O": {"number": 4.717, "median_distance_angstrom": 1.901}}, "O": {"Ga": {"number": 0.775, "median_distance_angstrom": 1.901}, "Sn": {"number": 1.526, "median_distance_angstrom": 2.059}, "Zn": {"number": 1.019, "median_distance_angstrom": 2.011}}, "Sn": {"O": {"number": 5.742, "median_distance_angstrom": 2.059}}, "Zn": {"O": {"number": 4.593, "median_distance_angstrom": 2.011}}}, "notes_on_the_results": {"remarks": ["1 of the 6 melts showed Bragg peaks at first, and ended amorphous only when cooled again, faster.", "HSE06's highest filled and lowest empty levels at Γ, which may be a defect's, lie 2.59, 2.55, 2.49, 2.45 eV apart in the cells. It puts the six levels on each side of the gap 1.21 eV further apart, on average, than r²SCAN does.", "No Tauc gap is given, since the fitted line ends below the cells' lowest transitions.", "The cells' own indices are 2.060, 2.081, 2.109, 2.091, and those cells' mean density is 6.088 g/cm³."]}, "run_times": ["melt and quench on the learned potential PET-MAD-S 1.6, 6 runs (99 to 104 atoms): 9,112 to 15,511 s each on 4 vCPUs (AMD EPYC).", "r²SCAN response to a field in our DFT code, 4 runs (99 to 104 atoms): 26 to 29 s each on one H100."]}